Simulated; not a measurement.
{"formula": "YZrFe2Ge2C", "space_group": "Cm", "property": "orbital make-up of the electronic states", "method": {"name": "r²SCAN, with Löwdin's projections of the states", "program": "our DFT code", "known_error": "In our tests on 61 crystals, our DFT code and VASP agreed within 0.05 eV on a centre and 1 point on a share nine times in ten, but another choice of orbitals often changes a share by 10 to 60% of itself, and typically moves a centre by 0.1 eV, or by 0.3 for an early metal's d and 0.7 for a metal's p."}, "notes": ["Our DFT code projects the states on free atoms' orbitals, made orthogonal by Löwdin's method, and our own script averages over energy, so counts and shares are approximate.", "A shell's centre is the mean energy of the middle 80% of its filled states, over all its element's atoms, and its marks are the means around their 10% and 90% points. Its count includes its share of the bonds, so a formally empty shell has one too.", "Energies are from the Fermi level, and states are counted down to −12 eV, or −17 for Y 4d, Zr 4d, Ge 4s, Ge 4p and C 2p. A shell may have gaps between its marks, so its centre is a mean and needn't be a level. Weight in a distant band can pull a mark far out, and the centre too.", "Densities of states are of both spins, and are converged to about 5%, except beside narrow peaks and in dips. Those at the Fermi level are averaged over about 0.1 eV, so beside a steep edge they take in its tail.", "The rest of the states lies in shells that aren't named, such as most elements' outer s, or in no orbital, as between the atoms. Most metals' empty p shells aren't projected on, so their neighbours' counts and shares take in part of that weight.", "The d shell of Y is wide enough to take in part of the neighbours' states, so its weight in the filled states and at the Fermi level can be too high.", "The remaining notes are on the crystal's structure and ground state.", "r²SCAN puts the magnetic metals Cr, Fe and Co too low in energy beside many of their compounds, so one that has been made can seem unstable, most of all where that element is among its competing phases.", "A non-collinear magnetic order, of which none was calculated, may be lower.", "r²SCAN can give a metal moments that are too large, or that the real one lacks, and can choose the wrong order."], "caution": "The crystal's structure or ground state is in some doubt; see the notes after the results.", "values": {"filled_shells": {"Y 4d": {"electrons_per_atom": 2.2, "centre_eV": null, "lower_mark_eV": null, "upper_mark_eV": -0.6}, "Zr 4d": {"electrons_per_atom": 3.0, "centre_eV": -2.71, "lower_mark_eV": null, "upper_mark_eV": -0.5}, "Fe 3d": {"electrons_per_atom": 6.7, "centre_eV": -3.01, "lower_mark_eV": -4.9, "upper_mark_eV": -1.0}, "Ge 4s": {"electrons_per_atom": 1.4, "centre_eV": -9.46, "lower_mark_eV": -10.9, "upper_mark_eV": -5.5}, "Ge 4p": {"electrons_per_atom": 3.1, "centre_eV": -3.48, "lower_mark_eV": -6.3, "upper_mark_eV": -1.2}, "C 2p": {"electrons_per_atom": 3.4, "centre_eV": -3.83, "lower_mark_eV": -5.4, "upper_mark_eV": -1.5}}, "states_at_the_fermi_level_per_eV_per_atom": 0.33, "mean_states_per_eV_per_atom_in_ranges_from_the_fermi_level": {"−1.5 to 0 eV": 0.52, "−0.3 to 0 eV": 0.3, "0 to 0.3 eV": 0.37, "0 to 1.5 eV": 0.6}, "shares_at_the_fermi_level_percent": {"Fe 3d": 38, "Zr 4d": 25, "Y 4d": 17, "Ge 4p": 10, "C 2p": 5, "Ge 4s": 1, "the rest": 5}, "states_at_the_fermi_level_per_eV_per_atom_of_its_element": {"Y 4d": 0.39, "Zr 4d": 0.59, "Fe 3d": 0.44, "Ge 4s": 0.008, "Ge 4p": 0.12, "C 2p": 0.11}}, "structure": {"cell": {"a": 10.491, "b": 3.712, "c": 6.834, "beta": 124.75}, "sites": [["Y", "2a", 0, 0, 0], ["Zr", "2a", 0.1247, 0, 0.5672], ["Fe", "2a", 0.3623, 0, 0.2076], ["Fe", "2a", 0.766, 0, 0.3656], ["Ge", "2a", 0.4155, 0, 0.6139], ["Ge", "2a", 0.7063, 0, 0.9483], ["C", "2a", 0.5691, 0, 0.3075]], "relaxed_in": "r²SCAN", "starting_structure": "a calculated one from the Open Quantum Materials Database"}, "ground_state": {"method": "r²SCAN", "program": "our DFT code", "energy_above_hull_meV_per_atom": 84, "magnetic_order": "antiferromagnetic"}, "notes_on_the_results": {"notes": ["Part of Y 4d lies far down, among the s bands, which pull its lower mark down to −9.1 eV, and can pull its centre too, which comes out at −3.08 eV, so neither is given as a value.", "Part of Zr 4d lies far down, among the s bands, which pull its lower mark down to −7.7 eV, so that isn't given as a value.", "Within 1.5 eV of the Fermi level the density of states, per eV and atom and averaged over about 0.1 eV, is highest (0.81) at +0.95 eV. Within 1.5 eV of the Fermi level it is lowest (0.28) at −0.20 eV.", "The remaining notes are on the crystal's structure and ground state.", "Against the structure on which the magnetic orders were first compared, the lowest one's relaxation strains the crystal by up to 3.0% and shifts atoms by up to 0.09 Å."]}, "run_times": {"this_property": ["Our DFT code, r²SCAN single point with density of states (14 atoms, 400 k-points, 2,527-point k-mesh for the density of states, spin-polarised): 4.1 min on 16 vCPUs (AMD EPYC)."]}}